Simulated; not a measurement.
{"step": "Nb(CH2)(CH3)* → Nb(CH3)* + CH2*", "face": "NbSi₂(10-12)", "about": "Part of a network of reactions for the thermal atomic layer deposition of NbSi2 on itself. The slab was cut from the crystal at rev-vdW-DF2's lattice (a = 4.810, c = 6.607 Å), and is 7.6 Å thick, with its lowest 52% of atoms held and Si outermost. In rev-vdW-DF2 it had the lowest surface energy, by only 1 to 3%, of 24 endings of 6 low-index faces that aren't polar, each in its smallest cell, at chemical potentials midway between those of the film's equilibria with its two neighbouring solids. In rev-vdW-DF2's tests of this slab with Cl, CO and an adatom, a finer k-mesh than the energies' moved an energy of adsorption by up to 0.006 eV (0.5%), a wider cell (where the site was the same) by 0.01 eV (1.0%), and more held layers by 0.03 eV (2.5%), where the percentages are of those energies' mean size.", "method": "Plane-wave PAW DFT in our DFT code. rev-vdW-DF2 made the structures and vibrations, from starts that learned potentials proposed, and r²SCAN+rVV10, optB88-vdW and RPBE are single points on those structures. optB88-vdW is close kin to rev-vdW-DF2, so their agreement shows little, and RPBE has no dispersion, so it binds large fragments too weakly. A star marks what is adsorbed. Each fragment is alone in its cell on a clean face, where a film that grows is crowded and rough. Energies are electronic, with no zero-point energy unless they say so. The slab is Nb27Si60, with its lowest 45 atoms held, in a cell of 1.53 nm² by 25 Å, with a dipole correction. Its k-mesh is 2×2 shifted for structures and 3×3 shifted for energies, which are extrapolated from a Gaussian smearing of 0.2 eV. Each energy had a search for lower electronic states. rev-vdW-DF2's also tested for a magnet, and the other methods have spin only where it found one. Wavenumbers are with the slab held still, so by the reduced mass the stretch of a bond to one of its atoms is too low, by up to about half where that atom is much the lighter. Reactants and products are each at their lowest found, and apart, from runs that aren't among those timed here. Atoms count as bonded within 1.22 times the sum of their covalent radii plus 0.1 Å, and hollows of different stacking aren't told apart.", "search": "The learned potential PET-MAD began 18 scans and 40 guesses with the bonds half made, and refined the lowest, which it also tried at 24 other places. Another learned potential climbed from 32 copies of the lowest tops. DFT tried 3 of the lowest paths, and a lower one may exist. Moves between sites and conformers are taken to be faster than the step. One calculator jumped between all these structures, which is the likely cause of any warning on its trajectory's energy.", "known_errors": ["Against 15 barriers of small molecules on Ru, Rh, Ir and NiAl, derived from measurements (three are those of functionals that match molecular beams, one of them RPBE), the mean absolute error was 0.41 eV (46% of the mean size) in rev-vdW-DF2, 0.50 (55%) in r²SCAN+rVV10, 0.35 (39%) in optB88-vdW and 0.16 (18%) in RPBE. On average rev-vdW-DF2 put the 7 from the gas 0.56 eV (77%) too low, the 5 splittings on the surface 0.29 eV (31%) too low and the 3 recombinations 0.28 eV (22%) too high. In rev-vdW-DF2, 29 differences between them of over 0.2 eV (0.87 on average) were 58% off, and 86% had the right sign. So rev-vdW-DF2 missed our pass mark (0.2 eV and 25%, with differences under 50% off and 85% right in sign). RPBE met it. Trends between faces are barely tested. No measured case had a halogen, a precursor or a large ligand, or was on Mo or a silicide.", "In all 26 whole reactions that were checked against tabulated enthalpies (of metal halides, carbonyls and RuO₄), all four methods put the way from the gaseous precursor to the film too far uphill, by a mean 1.6 to 1.9 eV a molecule (47% to 57% of the mean size). Their spread doesn't show this error, and how it's shared among the steps is unknown.", "A random 162 steps were searched again on PET-MAD alone, about three times as hard and from another seed. In rev-vdW-DF2 its top was over 0.1 eV lower (about 14% of a typical barrier) in 24, and that much higher in 11. Only 10 of the lower ones were converged saddles that lead to the products, and those were at most 0.5 eV lower.", "As a test of the program alone, VASP made r²SCAN+rVV10 single points on the same structures for 1099 steps of smaller fragments without spin. Its barriers differed from our DFT code's by a mean 0.004 eV (0.6% of their mean size), and by at most 0.03."], "outcome": "The top is a saddle that was converged on DFT's forces, with a negative curvature along its mode. DFT relaxations from its two sides gave the structures before and after it. Those could stop at 0.05 eV/Å, so either may be a shelf and no true minimum.", "top_above_the_reactants_eV": {"rev-vdW-DF2": 0.75, "r²SCAN+rVV10": 0.89, "optB88-vdW": 0.72, "RPBE": 0.79, "range": "0.17 eV, 22% of their mean size (0.17 eV without RPBE)"}, "reaction_energy_eV": {"rev-vdW-DF2": -0.1, "r²SCAN+rVV10": -0.05, "optB88-vdW": -0.07, "RPBE": -0.1, "range": "0.05 eV, of values near zero (0.05 eV without RPBE)", "signs": "agree"}, "rates": {"about": "By transition-state theory, at kT/h over the highest in free energy of the top and the two sides, with no tunnelling, diffusion or count of equivalent paths. Where two fragments meet, a constant is per site, and is to be multiplied by both coverages. The adsorbate's atoms vibrate harmonically on a rigid slab, with imaginary modes and those under 50 cm⁻¹ raised to that, which understates the entropy of what is loosely bound.", "°C": [200, 300, 400], "forward": {"rev-vdW-DF2_zero_point_change_to_the_top_eV": -0.02, "rev-vdW-DF2_prefactor_over_the_top_at_300_°C_per_s": "4.0e+12", "log10_rate_constant_per_s": {"rev-vdW-DF2": [4.8, 6.2, 7.2], "r²SCAN+rVV10": [3.3, 4.9, 6.1], "optB88-vdW": [5.1, 6.5, 7.4], "RPBE": [4.4, 5.9, 6.9], "range": [1.8, 1.6, 1.3], "range_without_RPBE": [1.8, 1.6, 1.3]}}, "backward": {"rev-vdW-DF2_zero_point_change_to_the_top_eV": -0.02, "rev-vdW-DF2_prefactor_over_the_top_at_300_°C_per_s": "4.0e+12", "log10_rate_constant_per_s": {"rev-vdW-DF2": [3.7, 5.3, 6.4], "r²SCAN+rVV10": [2.7, 4.5, 5.7], "optB88-vdW": [4.4, 5.8, 6.9], "RPBE": [3.3, 5.0, 6.1], "range": [1.7, 1.3, 1.2], "range_without_RPBE": [1.7, 1.3, 1.2]}}}, "in_rev-vdW-DF2": {"apart": {"Nb(CH2)(CH3)*": "Nb to 2 Nb and 4 Si; C to 1 Nb and 1 Si", "Nb(CH3)*": "Nb to 2 Nb and 5 Si", "CH2*": "C to 1 Nb and 2 Si; H to 1 Nb"}, "along_the_path": {"before": {"eV_against_the_top_on_the_structures_mesh": -0.72, "parting_Nb1–C2_Å": 2.23, "bonded": "Nb to 2 Nb and 5 Si; C to 1 Nb and 1 Si; H to 1 Nb"}, "top": {"eV_against_the_top_on_the_structures_mesh": 0.0, "parting_Nb1–C2_Å": 3.13, "bonded": "Nb to 2 Nb and 5 Si; C to 1 Nb and 1 Si"}, "after": {"eV_against_the_top_on_the_structures_mesh": -0.61, "parting_Nb1–C2_Å": 3.95, "bonded": "Nb to 3 Nb and 5 Si; C to 1 Nb and 1 Si"}}, "at_the_top": {"bonds_to_the_slab_Å": {"Nb1–Si(s)": [2.56, 2.62, 2.66, 2.82, 2.82], "Nb1–Nb(s)": [3.0, 3.57], "C2–Si(s)": [1.85], "C2–Nb(s)": [2.28]}, "own_bonds_Å": {"C2–H3": 1.1, "C2–H4": 1.1, "Nb1–C5": 2.17, "C5–H6": 1.11, "C5–H7": 1.1, "C5–H8": 1.1}, "bader_charge_e": -0.37, "bader_charges_e": {"Nb1": 1.12, "C2": -1.16, "H3": 0.04, "H4": 0.04, "C5": -0.45, "H6": 0.0, "H7": 0.02, "H8": 0.02}, "work_function_eV": {"clean": 4.98, "with_it": 4.68}, "d_band_centre_of_the_bonded_atoms_when_clean_eV": 0.64, "largest_move_of_a_slab_atom_Å": 0.37, "wavenumbers_cm-1": "64i 73 84 133 155 167 192 331 365 418 441 509 571 642 722 1080 1303 1336 1359 2860 2933 2968 3022 3032", "structure_Å": "Nb1 0.00 0.00 0.79; C2 -0.67 3.02 1.23; H3 -1.16 3.97 1.52; H4 -0.17 2.60 2.10; C5 0.23 0.08 2.94; H6 0.84 -0.84 3.07; H7 -0.73 -0.06 3.46; H8 0.78 0.92 3.38; Si(s) -0.19 0.75 -1.65; Nb(s) 0.62 3.21 -0.64; Nb(s) -2.59 -0.30 -0.71; Si(s) 1.96 -1.00 -0.65; Si(s) 2.33 1.37 -0.02; Si(s) -1.12 -2.29 0.04; Si(s) -1.89 2.02 0.26"}}, "run_times": ["a search for a fragment's poses with the learned potential PET-MAD (95 atoms): 620 s on 16 vCPUs (Intel Xeon).", "a search for a step's saddles with the learned potential PET-MAD (95 atoms): 1,994 s on 16 vCPUs (Intel Xeon).", "rev-vdW-DF2 search for a saddle and its ends in our DFT code, with the learned potential PET-MAD choosing the steps (95 atoms): 794 s on 16 vCPUs (AMD EPYC).", "rev-vdW-DF2 relaxation of a slab in our DFT code (87 atoms): 33 s on 16 vCPUs (AMD EPYC).", "rev-vdW-DF2 single point on a slab in our DFT code, with a search for lower electronic states, 3 runs (87 to 95 atoms): 16 to 882 s each on 16 vCPUs (AMD EPYC, Intel Xeon).", "r²SCAN+rVV10 single point on a slab in our DFT code, with a search for lower electronic states, 2 runs (87 to 95 atoms): 89 to 180 s each on 16 vCPUs (AMD EPYC, Intel Xeon).", "optB88-vdW single point on a slab in our DFT code, with a search for lower electronic states, 2 runs (87 to 95 atoms): 48 to 77 s each on 16 vCPUs (AMD EPYC, Intel Xeon).", "RPBE single point on a slab in our DFT code, with a search for lower electronic states, 2 runs (87 to 95 atoms): 24 to 90 s each on 16 vCPUs (AMD EPYC, Intel Xeon).", "searches for saddles and their ends with a learned potential, and not DFT (95 atoms): 8 s on one shared H100.", "rev-vdW-DF2 force constants of an adsorbate by finite differences in our DFT code, 2 runs (95 atoms): 597 to 1,288 s each on 16 vCPUs (Intel Xeon)."]}